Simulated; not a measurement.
{"formula": "NaTlF4", "space_group": "P3_121", "property": "Raman spectrum", "method": {"name": "harmonic modes at Γ, from force constants, Born charges and Raman tensors by perturbation theory in r²SCAN, with Placzek's formula for a powder's areas at 532 nm and 300 K, off resonance", "program": "The DFT code, with our own scripts for the modes, their symmetries and their areas", "known_error": "In our tests on 40 insulators, half of 110 measured Raman lines were met within 1.4%, and nine in ten within 7%; the line of largest area was the one that is measured strongest in 8 of 10 crystals (whose spectra we took from memory), and no efficiency was set against a measured one."}, "notes": ["Strongest means of largest area. Widths aren't calculated, and a narrow line may stand taller.", "Only a few kinds of bond are examined in naming a mode's motion, so it may also stretch others.", "The vibrations are calculated without spin–orbit coupling, which can shift them with such heavy atoms.", "Stability away from Γ wasn't calculated.", "The remaining notes are on the crystal's structure and ground state.", "The gap of a halide in r²SCAN is typically 25 to 35% too narrow, by our tests."], "values": {"lines_allowed_by_symmetry": 52, "strongest_line_cm-1": 413, "strongest_line_percent_of_area": 49, "strongest_line_efficiency_1e-9_per_cm_per_sr": 180, "total_efficiency_1e-9_per_cm_per_sr": 370, "lines": [{"frequency_cm-1": 60, "symmetry": "E", "area_percent_of_strongest": 3, "kinetic_energy_and_motion": "F 64%, Tl 36%"}, {"frequency_cm-1": 64, "symmetry": "A1", "area_percent_of_strongest": "<1", "kinetic_energy_and_motion": "Tl 90%"}, {"frequency_cm-1": 66, "symmetry": "E", "area_percent_of_strongest": "<1", "kinetic_energy_and_motion": "Tl 77%, F 20%"}, {"frequency_cm-1": 77, "symmetry": "E", "area_percent_of_strongest": 1, "kinetic_energy_and_motion": "Tl 69%, F 28%"}, {"frequency_cm-1": 84, "symmetry": "E", "area_percent_of_strongest": 2, "kinetic_energy_and_motion": "Tl 82%, F 15%"}, {"frequency_cm-1": 99, "symmetry": "E", "area_percent_of_strongest": 2, "kinetic_energy_and_motion": "Tl 65%, F 31%"}, {"frequency_cm-1": 113, "symmetry": "E", "area_percent_of_strongest": "<1", "kinetic_energy_and_motion": "F 62%, Tl 31%"}, {"frequency_cm-1": 117, "symmetry": "A1", "area_percent_of_strongest": 2, "kinetic_energy_and_motion": "F 82%, Na 16%"}, {"frequency_cm-1": 121, "symmetry": "E", "area_percent_of_strongest": "<1", "kinetic_energy_and_motion": "F 39%, Na 34%, Tl 27%"}, {"frequency_cm-1": 125, "symmetry": "A1", "area_percent_of_strongest": "<1", "kinetic_energy_and_motion": "F 38%, Na 35%, Tl 27%"}, {"frequency_cm-1": 127, "symmetry": "E", "area_percent_of_strongest": 1, "kinetic_energy_and_motion": "Na 38%, F 34%, Tl 27%"}, {"frequency_cm-1": 136, "symmetry": "A1", "area_percent_of_strongest": 1, "kinetic_energy_and_motion": "Tl 46%, Na 37%, F 17%"}, {"frequency_cm-1": 143, "symmetry": "E", "area_percent_of_strongest": 8, "kinetic_energy_and_motion": "F 75%, Na 15%"}, {"frequency_cm-1": 153, "symmetry": "A1", "area_percent_of_strongest": "<1", "kinetic_energy_and_motion": "Na 54%, F 45%"}, {"frequency_cm-1": 159, "symmetry": "E", "area_percent_of_strongest": "<1", "kinetic_energy_and_motion": "Na 77%, F 21%"}, {"frequency_cm-1": 160, "symmetry": "A1", "area_percent_of_strongest": 3, "kinetic_energy_and_motion": "F 65%, Na 34%"}, {"frequency_cm-1": 164, "symmetry": "E", "area_percent_of_strongest": 1, "kinetic_energy_and_motion": "Na 66%, F 27%"}, {"frequency_cm-1": 169, "symmetry": "E", "area_percent_of_strongest": 3, "kinetic_energy_and_motion": "F 56%, Na 43%"}, {"frequency_cm-1": 176, "symmetry": "E", "area_percent_of_strongest": "<1", "kinetic_energy_and_motion": "Na 76%, F 21%"}, {"frequency_cm-1": 182, "symmetry": "A1", "area_percent_of_strongest": 4, "kinetic_energy_and_motion": "Na 56%, F 28%, Tl 15%"}, {"frequency_cm-1": 185, "symmetry": "E", "area_percent_of_strongest": "<1", "kinetic_energy_and_motion": "F 57%, Na 41%"}, {"frequency_cm-1": 190, "symmetry": "E", "area_percent_of_strongest": "<1", "kinetic_energy_and_motion": "F 62%, Na 33%"}, {"frequency_cm-1": 197, "symmetry": "E", "area_percent_of_strongest": 2, "kinetic_energy_and_motion": "F 75%, Na 17%"}, {"frequency_cm-1": 198, "symmetry": "A1", "area_percent_of_strongest": "<1", "kinetic_energy_and_motion": "Na 49%, F 43%"}, {"frequency_cm-1": 199, "symmetry": "E", "area_percent_of_strongest": 1, "kinetic_energy_and_motion": "F 66%, Na 30%"}, {"frequency_cm-1": 205, "symmetry": "E", "area_percent_of_strongest": "<1", "kinetic_energy_and_motion": "Na 53%, F 40%"}, {"frequency_cm-1": 216, "symmetry": "A1", "area_percent_of_strongest": 2, "kinetic_energy_and_motion": "F 84%, Na 15%"}, {"frequency_cm-1": 227, "symmetry": "E", "area_percent_of_strongest": "<1", "kinetic_energy_and_motion": "F 83%"}, {"frequency_cm-1": 230, "symmetry": "E", "area_percent_of_strongest": 1, "kinetic_energy_and_motion": "F 87%"}, {"frequency_cm-1": 245, "symmetry": "A1", "area_percent_of_strongest": "<1", "kinetic_energy_and_motion": "F 96%; stretches Tl–F"}, {"frequency_cm-1": 256, "symmetry": "E", "area_percent_of_strongest": "<1", "kinetic_energy_and_motion": "F 88%"}, {"frequency_cm-1": 258, "symmetry": "E", "area_percent_of_strongest": 7, "kinetic_energy_and_motion": "F 90%"}, {"frequency_cm-1": 274, "symmetry": "E", "area_percent_of_strongest": "<1", "kinetic_energy_and_motion": "F 95%; stretches Tl–F"}, {"frequency_cm-1": 280, "symmetry": "E", "area_percent_of_strongest": "<1", "kinetic_energy_and_motion": "F 91%"}, {"frequency_cm-1": 282, "symmetry": "A1", "area_percent_of_strongest": 4, "kinetic_energy_and_motion": "F 98%"}, {"frequency_cm-1": 300, "symmetry": "E", "area_percent_of_strongest": "<1", "kinetic_energy_and_motion": "F 96%; stretches Tl–F"}, {"frequency_cm-1": 305, "symmetry": "A1", "area_percent_of_strongest": "<1", "kinetic_energy_and_motion": "F 100%; stretches Tl–F"}, {"frequency_cm-1": 312, "symmetry": "E", "area_percent_of_strongest": 2, "kinetic_energy_and_motion": "F 98%; stretches Tl–F"}, {"frequency_cm-1": 320, "symmetry": "E", "area_percent_of_strongest": 2, "kinetic_energy_and_motion": "F 86%; stretches Tl–F"}, {"frequency_cm-1": 321, "symmetry": "A1", "area_percent_of_strongest": 4, "kinetic_energy_and_motion": "F 99%; stretches Tl–F"}, {"frequency_cm-1": 325, "symmetry": "E", "area_percent_of_strongest": 3, "kinetic_energy_and_motion": "F 99%; stretches Tl–F"}, {"frequency_cm-1": 340, "symmetry": "E", "area_percent_of_strongest": 2, "kinetic_energy_and_motion": "F 99%; stretches Tl–F"}, {"frequency_cm-1": 340, "symmetry": "A1", "area_percent_of_strongest": 8, "kinetic_energy_and_motion": "F 99%; stretches Tl–F"}, {"frequency_cm-1": 365, "symmetry": "E", "area_percent_of_strongest": "<1", "kinetic_energy_and_motion": "F 95%; stretches Tl–F"}, {"frequency_cm-1": 369, "symmetry": "E", "area_percent_of_strongest": "<1", "kinetic_energy_and_motion": "F 96%; stretches Tl–F"}, {"frequency_cm-1": 378, "symmetry": "A1", "area_percent_of_strongest": 23, "kinetic_energy_and_motion": "F 98%; stretches Tl–F"}, {"frequency_cm-1": 387, "symmetry": "E", "area_percent_of_strongest": "<1", "kinetic_energy_and_motion": "F 96%; stretches Tl–F"}, {"frequency_cm-1": 413, "symmetry": "A1", "area_percent_of_strongest": 100, "kinetic_energy_and_motion": "F 98%; stretches Tl–F"}, {"frequency_cm-1": 436, "symmetry": "E", "area_percent_of_strongest": "<1", "kinetic_energy_and_motion": "F 97%; stretches Tl–F"}, {"frequency_cm-1": 441, "symmetry": "E", "area_percent_of_strongest": "<1", "kinetic_energy_and_motion": "F 93%; stretches Tl–F"}, {"frequency_cm-1": 451, "symmetry": "E", "area_percent_of_strongest": "<1", "kinetic_energy_and_motion": "F 95%; stretches Tl–F"}, {"frequency_cm-1": 455, "symmetry": "A1", "area_percent_of_strongest": "<1", "kinetic_energy_and_motion": "F 100%; stretches Tl–F"}], "optical_modes_by_where_symmetry_allows_them": {"Raman": "17A1", "infrared": "18A2", "Raman and infrared": "35E"}, "mean_electronic_permittivity": 2.62}, "structure": {"cell": {"a": 7.622, "c": 9.476}, "sites": [["Na", "6c", 0.1703, 0.5023, 0.3227], ["Tl", "3a", 0.1733, 0, "1/3"], ["Tl", "3a", 0.66, 0, "1/3"], ["F", "6c", 0.0051, 0.155, 0.4148], ["F", "6c", 0.0208, 0.6902, 0.4207], ["F", "6c", 0.1466, 0.4822, 0.5732], ["F", "6c", 0.1845, 0.4881, 0.072]], "relaxed_in": "r²SCAN", "starting_structure": "a calculated one from the Materials Cloud three-dimensional crystals database, as copied in the data set Massive Atomic Diversity"}, "ground_state": {"method": "r²SCAN", "program": "dft", "energy_above_hull_meV_per_atom": 0, "magnetic_order": "none"}, "notes_on_the_results": {"notes": ["In the vibration at 413 cm⁻¹, with the largest move of an atom taken as 0.1 Å, the first-order changes of length include −0.03 to +0.10 Å for Tl–F (2.12 to 2.41 Å long, and changing most at 2.12) and −0.08 to −0.01 Å for Na–F (2.38 to 2.45 Å long, and changing most at 2.38).", "For the three strongest lines, the sites with at least 15% of the kinetic energy are: F4 (41%) and F3 (39%) in the A1 line at 413 cm⁻¹; F1 (77%) in the A1 line at 378 cm⁻¹; F1 (77%) in the A1 line at 340 cm⁻¹. An element's sites are numbered in the structure's order.", "Polar modes are given at their transverse frequencies, with only the Raman area that is scattered within about 15 cm⁻¹ of those. Their longitudinal and oblique waves scatter at other frequencies, up to 467 cm⁻¹, and are left out of the lines, the total and the shares."]}, "run_times": {"this_property": ["r²SCAN DFPT Γ-point phonons, permittivity and Born charges with their ground state (36 atoms, 18 k-points, further k-points of its own for the field's response): 3.8 min on 16 vCPUs (Intel Xeon).", "r²SCAN DFPT Raman tensors and χ⁽²⁾ with their ground state (36 atoms, 2×2×2 k-mesh, 3×3×3 k-mesh for the density and further k-points of its own for the field's response): 3.6 min on 16 vCPUs (Intel Xeon).", "Together these used 2.0 vCPU-hours."]}}